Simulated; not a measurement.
{"formula": "Hf2N2Se", "space_group": "P6_3/mmc", "property": "point defect", "of": {"defect": "Se on N's site"}, "method": {"name": "r²SCAN supercell at one k-point, searched from several starting structures in PBEsol, corrected for its size, and set against HSE06's band edges", "program": "VASP 6.6.1, with our DFT code for the band edges and the permittivity, and pydefect 0.10.1 for the correction"}, "notes": ["Charges from +1 to −1 were calculated, in a supercell of 70 atoms whose images lie 9.6 Å apart. There, at one mean-value k-point, away from Γ, VASP relaxed ten defect structures with PBEsol, and then, with r²SCAN, the best at each charge that the defect held. A relaxation stops, often at its first step in the second functional, once it is predicted to gain under 4 meV more in the first or 8 meV in the second, and that gain is counted. One that runs out of steps may have up to 50 meV left. The size correction (after Kumagai and Oba) uses a static permittivity of 18 to 28 by axis.", "N₂ is taken as no richer than at 1000 K and 1 bar, and all else is at 0 K.", "Only the nearest neighbours are listed, so longer bonds may be left out."], "caution": "Some of these results are doubtful; see the notes after them.", "structure": {"cell": {"a": 3.616, "c": 13.185}, "sites": [["Hf", "4f", "1/3", "2/3", 0.0981], ["N", "4f", "1/3", "2/3", 0.5659], ["Se", "2b", 0, 0, 0.25]], "relaxed_in": "r²SCAN", "starting_structure": "a calculated one from the Open Quantum Materials Database"}, "values": {"host_band_gap_eV": 1.47, "stable_charges": [1, 0], "transition_levels": [{"charges": "+1/0", "above_valence_band_eV": 1.46, "below_conduction_band_eV": 0.01, "kind": "shallow donor"}], "formation_energy_with_fermi_level_at_valence_band_top_eV": {"+1": 1.95, "0": 3.4}, "formation_energy_with_fermi_level_in_mid_gap_eV": 2.68, "growth_for_these_energies": {"favours_the_defect": "most", "chemical_potentials_from_elements_at_0_K_eV": {"Se": -1.8, "N": -2.78}, "in_equilibrium_with": ["solid HfSe₂ from the Materials Project", "solid HfN from OQMD"]}, "opposite_growth": {"chemical_potentials_from_elements_at_0_K_eV": {"Se": -1.42, "N": -1.03}, "in_equilibrium_with": ["N₂ gas at 1000 K and 1 bar", "solid Hf₃N₄ from the Materials Project"], "adds_to_formation_energy_eV": 1.37}}, "ground_state": {"method": "r²SCAN", "program": "our DFT code", "energy_above_hull_meV_per_atom": 0, "magnetic_order": "none"}, "notes_on_the_results": {"notes": ["Aligned by the mean electrostatic potential, HSE06's valence-band top lies 0.32 eV below r²SCAN's, and its conduction-band bottom 0.20 eV above r²SCAN's, whose gap is 0.95 eV with the supercell's settings. These values leave out spin–orbit coupling, which narrows the ground state's gap by 0.04 eV. Unless it is said below, a deep level stays put while those edges move, so its depth changes by that edge's shift.", "The level (+1/0) is shallow: no deeper state of its electron was found by a search that began in PBEsol, and a hydrogen-like model with a calculated band mass of 0.43 free-electron masses binds it by roughly 0.014 eV.", "At a charge of +1, it has 4 Hf at 2.45 to 2.53 Å and 3 N at 2.85 Å, where N had 4 Hf at 2.13 to 2.16 Å and 3 N at 2.72 Å.", "At a charge of −1 the extra electrons spread widely from each of the search's usual starting structures that settled in PBEsol, whose conduction band lies too low. So four distorted starting structures were relaxed again at a k-point where that band lies 0.94 eV higher. None gave a settled structure with those electrons localised in the gap. A DX centre isn't ruled out.", "With the Fermi level at the valence-band top, the formation energy is 5.67 eV at a charge of −1. By these runs that charge is never stable, and in a larger cell the defect may not keep it.", "The remaining notes are on the crystal's structure and ground state.", "An estimate puts this formula's other structure higher. It rests on a stored DFT result in VASP's r²SCAN+rVV10, shifted by a fit to the scale of our DFT code's r²SCAN. Only the shift depends on a structure that a learned potential relaxed.", "At its size, the gap in r²SCAN is typically 20 to 40% too narrow, by our tests, and can be under half the real one."], "on_the_method": {"known_error": "This sort of defect wasn't checked systematically, but donors' levels deeper than 0.1 eV were 0.4 eV from measured ones on average, and anion vacancies' 0.6 eV; formation energies were 0.5 eV off for Schottky and Frenkel pairs, nearly all in halides, and a like calculation of neutral oxygen vacancies was 0.8 eV off."}}, "run_times": {"this_property": ["Our DFT code, r²SCAN single point (10 atoms, 98 k-points): 5 s on 4 vCPUs (AMD EPYC).", "Our DFT code, HSE06 single point with band energies (10 atoms, 128 k-points, bands at 1 k-point): 47 s on 16 vCPUs (AMD EPYC).", "Our DFT code, r²SCAN single point with band energies (10 atoms, 192 k-points, bands at 4 k-points): 5 s on 4 vCPUs (AMD EPYC).", "Our DFT code, r²SCAN DFPT Γ-point phonons, permittivity and Born charges with their ground state (10 atoms, 128 k-points, further k-points of its own for the field's response): 25 s on 16 vCPUs (AMD EPYC).", "pydefect, finite-size charge corrections, 11 runs: 2 to 4 s each on 4 vCPUs, summing to 27 s.", "Its runs, timed or not, include those on the perfect crystal, and any on an element, but not those behind its hull of competing phases."]}}